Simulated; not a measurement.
{"material": "TaRu on 3C-SiC(001)", "family": "contacts to silicon carbide", "design": {"semiconductor": "3C-SiC", "face": "(001)", "contact": "TaRu"}, "name": "TaRu on 3C-SiC(001)", "semiconductor": "3C-SiC", "semiconductor_face": "(001)", "contact": "TaRu", "contact_structure": "relaxed from COD 1523017", "contact_space_group": "P4/mmm", "spin": "none, so any magnetic order is left out", "terminating_element": null, "segregated_element": null, "method": "Periodic cells of alternating semiconductor and contact, each with two interfaces and its own orientation of the contact, which takes the strain. The learned potential PET-MAD chose each cell's endings and arrangement. Our DFT code then relaxed all but the semiconductor's middle in r²SCAN (PAW, 480 eV). A barrier joins r²SCAN's Fermi level to the bulk's HSE06 band edges through the electrostatic potential in that middle, with spin–orbit coupling in the valence edge. It and the interface energy are means of the cell's two interfaces. The interface energy is against the bulk semiconductor and the strained contact, whose strain energy is the learned potential's, at the chemical potentials given, which are in the middle of any range that is left free, and against the pure element for any added atoms. That with no reservoir has each cell at the potentials that favour it least, of those that the two crystals allow. A relaxation has settled once its forces are under 0.12 eV/Å and the next step promises under 0.03 eV, or once they are under 0.35 eV/Å and two steps have gained under 0.03 eV.", "check_against_measurements": {"summary": "This method failed its comparison with measurements on such contacts. Against 8 published barriers of cleanly laid or reacted contacts on bare 6H-SiC, it was 0.39 eV off (root mean square), and 0.18 eV too high on average. Seven more, on oxygen-covered 3C-SiC, were 0.71 eV too low. Over all 15, the difference between two contacts was 0.51 eV off, which is worse than the 0.41 eV of predicting none, and had the right sign in only 12 of 23 pairs that differ by 0.2 eV or more. Most compounds, and interface energies, are unchecked. The calculated gaps are 0.11 to 0.14 eV under the measured ones in Hara's thesis (Kyoto University). So these values are this method's, and aren't known to be a real contact's.", "properties": {}}, "notes": ["with one cell, the barrier is that of the arrangement found, and another search could give a different one", "every interface is clean and at 0 K; the search lets the outer 3 to 4 Å of each crystal mix, which for a reactive metal can take up most or all of the contact, as that may be only 11 Å thick", "the search is short and can miss the lowest arrangement, and the barriers have no image lowering or band bending", "the k-mesh is shifted to leave out the zone's centre, so states at a band's very edge aren't sampled; a negative barrier means that the Fermi level lies in the band, and its size is rough", "VASP supplied the band edges' small steps from the k-mesh to the true extrema, and the spin–orbit shift"], "caution": "Some of these results are doubtful; see the notes after them.", "electron_barrier_eV": 0.74, "hole_barrier_eV": 1.49, "hse06_band_gap_eV": 2.22, "interface_energy_J_per_m2": 0.38, "interface_energy_with_no_reservoir_J_per_m2": 0.98, "values_are": "means over the cells", "cells_without_a_result": 0, "barrier_standard_error_eV": 0.27, "barrier_standard_error_is": "from the 0.27 eV by which such a contact's cells usually scatter", "chemical_potentials_against_the_elements_eV": {"Si": -0.36, "C": -0.36, "Ta": -0.35, "Ru": -0.35}, "cells": [{"contact_face": "(001)", "contact_strains_percent": [1.1, 1.1], "area_angstrom2": 37.9, "formula": "C36Ru20Si40Ta16", "electron_barrier_eV": 0.74, "hole_barrier_eV": 1.49, "interface_energy_J_per_m2": 0.38, "k_mesh": [4, 4, 1], "largest_force_eV_per_angstrom": 0.119, "relaxation_settled": true, "thickest_mixed_layer_angstrom": 0.0, "contact_atoms": 36, "contact_atoms_over_3.6_angstrom_from_the_semiconductors": 28, "structure_from_the_learned_potential": {"lattice_angstrom": [[6.157, 0.0, 0.0], [0.0, 6.157, 0.0], [0.002, -0.031, 36.286]], "species": ["Ta", "Ta", "Ta", "Ta", "Ru", "Ru", "Ru", "Ru", "Si", "Si", "Si", "Si", "C", "C", "C", "C", "Si", "Si", "Si", "Si", "C", "C", "C", "C", "Si", "Si", "Si", "Si", "C", "C", "C", "C", "Si", "Si", "Si", "Si", "C", "C", "C", "C", "Si", "Si", "Si", "Si", "C", "C", "C", "C", "Si", "Si", "Si", "Si", "C", "C", "C", "C", "Si", "Si", "Si", "Si", "C", "C", "C", "C", "Si", "Si", "Si", "Si", "C", "C", "C", "C", "Si", "Si", "Si", "Si", "C", "C", "C", "C", "Si", "Si", "Si", "Si", "Ru", "Ru", "Ru", "Ru", "Ta", "Ta", "Ta", "Ta", "Ru", "Ru", "Ru", "Ru", "Ta", "Ta", "Ta", "Ta", "Ru", "Ru", "Ru", "Ru", "Ta", "Ta", "Ta", "Ta", "Ru", "Ru", "Ru", "Ru"], "cartesian_positions_angstrom": [[1.542, 3.096, -13.698], [4.621, 6.174, -13.698], [1.542, 6.174, -13.698], [4.621, 3.096, -13.698], [0.002, 1.556, -12.293], [3.081, 1.556, -12.293], [0.002, 4.634, -12.293], [3.081, 4.634, -12.293], [1.539, 1.545, -10.367], [4.618, 1.545, -10.367], [1.539, 4.623, -10.368], [4.618, 4.623, -10.367], [1.539, 3.084, -9.256], [4.617, 3.084, -9.255], [1.538, 0.005, -9.256], [4.618, 0.005, -9.256], [-0.0, 3.082, -8.173], [3.078, 0.004, -8.174], [-0.0, 0.004, -8.172], [3.078, 3.082, -8.172], [-0.001, 1.542, -7.082], [3.078, 1.542, -7.083], [-0.001, 4.621, -7.082], [3.077, 4.622, -7.083], [4.617, 1.541, -5.991], [1.539, 1.541, -5.992], [4.617, 4.62, -5.99], [1.539, 4.62, -5.991], [1.539, 0.002, -4.9], [1.539, 3.08, -4.9], [4.618, 0.002, -4.9], [4.618, 3.08, -4.899], [3.079, 3.079, -3.81], [3.079, 0.0, -3.81], [6.157, 3.079, -3.81], [6.157, 0.0, -3.81], [3.079, 4.618, -2.721], [3.079, 1.539, -2.721], [6.157, 4.618, -2.721], [6.157, 1.539, -2.721], [4.618, 1.539, -1.633], [4.618, 4.618, -1.633], [1.539, 1.539, -1.633], [1.539, 4.618, -1.633], [4.618, 3.079, -0.544], [4.618, 0.0, -0.544], [1.539, 3.079, -0.544], [1.539, 0.0, -0.544], [0.0, 0.0, 0.544], [0.0, 3.079, 0.544], [3.079, 0.0, 0.544], [3.079, 3.079, 0.544], [0.0, 1.539, 1.633], [0.0, 4.618, 1.633], [3.079, 1.539, 1.633], [3.079, 4.618, 1.633], [1.539, 4.618, 2.721], [1.539, 1.539, 2.721], [4.618, 4.618, 2.721], [4.618, 1.539, 2.721], [1.539, 0.0, 3.81], [1.539, 3.079, 3.81], [4.618, 0.0, 3.81], [4.618, 3.079, 3.81], [3.079, 3.076, 4.901], [3.079, -0.003, 4.9], [6.157, 3.076, 4.9], [6.158, -0.003, 4.901], [3.08, 1.536, 5.992], [3.079, 4.615, 5.992], [6.158, 1.537, 5.992], [6.158, 4.614, 5.993], [1.541, 1.534, 7.081], [1.541, 4.613, 7.081], [4.619, 1.535, 7.082], [4.618, 4.613, 7.081], [4.619, 3.074, 8.164], [1.539, 3.073, 8.162], [4.618, 6.152, 8.163], [1.54, -0.005, 8.164], [0.002, 3.075, 9.273], [3.08, 3.075, 9.273], [0.001, 6.153, 9.273], [3.08, 6.153, 9.273], [6.157, 4.612, 11.196], [3.078, 4.612, 11.196], [6.157, 1.533, 11.196], [3.078, 1.533, 11.196], [4.617, 6.15, 12.6], [1.539, 3.072, 12.6], [1.539, 6.15, 12.6], [4.617, 3.072, 12.6], [3.076, 1.532, 14.298], [3.076, 4.61, 14.298], [6.155, 1.532, 14.298], [6.155, 4.61, 14.298], [1.54, 6.148, 15.957], [1.54, 3.069, 15.957], [4.618, 6.148, 15.957], [4.618, 3.069, 15.957], [3.077, 1.53, 17.592], [3.077, 4.609, 17.592], [6.155, 1.53, 17.592], [6.155, 4.609, 17.592], [1.542, 6.145, 19.229], [1.542, 3.067, 19.229], [4.621, 6.145, 19.229], [4.621, 3.067, 19.229], [3.081, 1.528, 20.888], [3.081, 4.607, 20.888], [6.159, 1.528, 20.888], [6.159, 4.607, 20.888]]}, "structure_relaxed_in_r2scan": {"lattice_angstrom": [[6.157, 0.0, 0.0], [0.0, 6.157, 0.0], [0.001, -0.012, 36.176]], "species": ["Ta", "Ta", "Ta", "Ta", "Ru", "Ru", "Ru", "Ru", "Si", "Si", "Si", "Si", "C", "C", "C", "C", "Si", "Si", "Si", "Si", "C", "C", "C", "C", "Si", "Si", "Si", "Si", "C", "C", "C", "C", "Si", "Si", "Si", "Si", "C", "C", "C", "C", "Si", "Si", "Si", "Si", "C", "C", "C", "C", "Si", "Si", "Si", "Si", "C", "C", "C", "C", "Si", "Si", "Si", "Si", "C", "C", "C", "C", "Si", "Si", "Si", "Si", "C", "C", "C", "C", "Si", "Si", "Si", "Si", "C", "C", "C", "C", "Si", "Si", "Si", "Si", "Ru", "Ru", "Ru", "Ru", "Ta", "Ta", "Ta", "Ta", "Ru", "Ru", "Ru", "Ru", "Ta", "Ta", "Ta", "Ta", "Ru", "Ru", "Ru", "Ru", "Ta", "Ta", "Ta", "Ta", "Ru", "Ru", "Ru", "Ru"], "cartesian_positions_angstrom": [[1.539, 3.084, -13.714], [4.618, 6.162, -13.714], [1.539, 6.162, -13.714], [4.618, 3.084, -13.714], [-0.0, 1.544, -12.309], [3.078, 1.544, -12.309], [-0.0, 4.622, -12.309], [3.078, 4.622, -12.309], [1.539, 1.54, -10.375], [4.618, 1.54, -10.375], [1.539, 4.619, -10.375], [4.618, 4.619, -10.375], [1.539, 3.079, -9.267], [4.618, 3.079, -9.268], [1.539, 0.001, -9.268], [4.618, 0.001, -9.268], [-0.0, 3.08, -8.175], [3.079, 0.001, -8.175], [-0.0, 0.001, -8.175], [3.079, 3.08, -8.175], [0.0, 1.54, -7.085], [3.078, 1.54, -7.085], [0.0, 4.619, -7.085], [3.078, 4.619, -7.085], [4.618, 1.54, -5.994], [1.539, 1.54, -5.993], [4.618, 4.618, -5.994], [1.539, 4.618, -5.993], [1.539, 0.0, -4.902], [1.539, 3.079, -4.902], [4.618, 0.0, -4.902], [4.618, 3.079, -4.902], [3.079, 3.079, -3.81], [3.079, 0.0, -3.81], [6.157, 3.079, -3.81], [6.157, 0.0, -3.81], [3.079, 4.618, -2.721], [3.079, 1.539, -2.721], [6.157, 4.618, -2.721], [6.157, 1.539, -2.721], [4.618, 1.539, -1.633], [4.618, 4.618, -1.633], [1.539, 1.539, -1.633], [1.539, 4.618, -1.633], [4.618, 3.079, -0.544], [4.618, 0.0, -0.544], [1.539, 3.079, -0.544], [1.539, 0.0, -0.544], [0.0, 0.0, 0.544], [0.0, 3.079, 0.544], [3.079, 0.0, 0.544], [3.079, 3.079, 0.544], [0.0, 1.539, 1.633], [0.0, 4.618, 1.633], [3.079, 1.539, 1.633], [3.079, 4.618, 1.633], [1.539, 4.618, 2.721], [1.539, 1.539, 2.721], [4.618, 4.618, 2.721], [4.618, 1.539, 2.721], [1.539, 0.0, 3.81], [1.539, 3.079, 3.81], [4.618, 0.0, 3.81], [4.618, 3.079, 3.81], [3.078, 3.078, 4.903], [3.079, -0.0, 4.903], [6.157, 3.078, 4.903], [6.157, -0.0, 4.903], [3.078, 1.539, 5.995], [3.079, 4.617, 5.995], [6.157, 1.539, 5.994], [6.157, 4.617, 5.995], [1.539, 1.538, 7.086], [1.539, 4.617, 7.086], [4.618, 1.538, 7.086], [4.618, 4.617, 7.086], [4.618, 3.077, 8.178], [1.539, 3.078, 8.178], [4.618, 6.156, 8.179], [1.539, -0.001, 8.178], [-0.0, 3.077, 9.286], [3.079, 3.077, 9.286], [0.0, 6.155, 9.286], [3.078, 6.155, 9.286], [6.158, 4.615, 11.219], [3.079, 4.615, 11.219], [6.158, 1.537, 11.219], [3.079, 1.537, 11.219], [4.618, 6.154, 12.625], [1.54, 3.076, 12.625], [1.54, 6.154, 12.625], [4.618, 3.076, 12.625], [3.079, 1.536, 14.284], [3.079, 4.614, 14.284], [6.157, 1.536, 14.284], [6.157, 4.614, 14.284], [1.54, 6.152, 15.938], [1.54, 3.074, 15.938], [4.619, 6.152, 15.938], [4.619, 3.074, 15.938], [3.079, 1.534, 17.54], [3.079, 4.612, 17.54], [6.158, 1.534, 17.54], [6.158, 4.612, 17.54], [1.54, 6.151, 19.142], [1.54, 3.072, 19.142], [4.619, 6.151, 19.142], [4.619, 3.072, 19.142], [3.08, 1.533, 20.8], [3.08, 4.611, 20.8], [6.158, 1.533, 20.8], [6.158, 4.611, 20.8]]}}], "notes_on_the_results": {"notes": ["the search could add or remove atoms at the chemical potentials given, as if from a reservoir, and the interface energy includes what that gained; had the two crystals been their only source, with pure elements left over, the same cells would give 0.98 J/m², or less if those elements reacted in turn", "the learned potential has this contact's own cell up to 4% from r²SCAN's, so its choice of cells, and the strain energy that the interface energy rests on, are less sure"]}, "run_times": ["structure search with the learned potential PET-MAD, 3 runs (112 to 162 atoms): 531 to 1,211 s each on 16 vCPUs (AMD EPYC, Intel Xeon).", "r²SCAN relaxation in our DFT code (112 atoms): 63 s on 16 vCPUs (AMD EPYC).", "r²SCAN single point in our DFT code (112 atoms): 206 s on 16 vCPUs (AMD EPYC)."]}